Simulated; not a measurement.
{"material": "amorphous Y₀.₈Al₀.₂O₁.₅ on Si₃Ge", "family": "amorphous insulators on silicon, germanium and other cubic channels", "design": {"channel": "Si3Ge", "host": "Y", "guest": "Al", "share": 0.2, "nitrogen": 0}, "what": "one periodic stack of amorphous Y₀.₈Al₀.₂O₁.₅ and Si₃Ge(001), with two interfaces", "formula": "Al9Y37Ge24O85Si64", "method": "A stack is periodic, with two abrupt interfaces on Si₃Ge(001), and has no native oxide, interlayer, hydrogen or fixed charge. The insulator has just enough extra anions to take the electrons of the faces' cut bonds. The channel is an unstrained, ordered cell of eight atoms, and not a random alloy. The insulator was melted and quenched between the faces by the learned potential PET-MAD, with every mass set to 25 u, under restraints that keep the channel whole, its back bonds free of anions, the anions apart and the film unpolarised. Then r²SCAN relaxed it for up to about eight steps at one k-point, with the channel's inner planes held, and lined up the two sides by the potentials at their atoms. The insulator's edges are medians over 6 cells of the glass alone, which PET-MAD quenched and r²SCAN relaxed. They are from PBE0 with 1/ε∞ of exact exchange, in one snapshot of PET-MAD's zero-point and 300 K vibrations. The channel's edges are HSE06's at r²SCAN's lattice, with the valence edge raised as spin–orbit coupling raises r²SCAN's. The code is our DFT code, but for the channel's lattice and spin–orbit shift and the glass's ε∞, which are VASP's.", "check_against_measurements": {"summary": "This method failed its check, against internal photoemission from one group on 12 channels and photoemission from seven groups on silicon. Between channels, a change in the insulator's conduction edge over the channel's valence edge was 0.68 eV off (root mean square), where 0.5 was allowed and predicting no change gives 0.70. A change of insulator was 0.69 eV off for electrons, against 0.64, and 0.87 for holes, against 0.92. Without silica, both were about twice as far off as predicting no change. Against internal photoemission, the conduction edges of insulators other than silica lay 0.5 eV too low on silicon, on average, and 0.5 eV too high on germanium. Barriers for holes were 0.7 eV too high on average, and Al₂O₃'s and HfO₂'s on silicon 0.9 to 2.3 eV too high. Nine of the alloy channels weren't compared, SiGe among them. The channel's gap, which the barrier for electrons subtracts, is unchecked, as are the density, the permittivity and the bonds.", "properties": {}}, "caveats": ["The potential feels no long-range field, and it sets where the ions near the interface end up, and so the interface's dipole. Melting eight pairs again in r²SCAN moved their mean barriers by up to 0.7 eV, and the standard errors leave that out.", "A stack has a gap if r²SCAN gives it over 0.3 eV at its one k-point. The others are averaged in, and the mean is unsound if they are the majority.", "By our own rule, a cell is partly crystallised if its cations' strongest Bragg peak is over half a perfect crystal's. Glassy ones have 0.15 to 0.4 of it, and some lie between.", "The hybrid's gaps of these glasses can miss those of real films by about 2 eV either way. Silica's is 9.9 eV against a measured 8.9 (Afanas'ev and Stesmans, 2000)."], "against_photoemission": "This very pair wasn't compared. In the check's Y₂O₃ on Si, the insulator's conduction edge over the channel's valence edge is 0.13 eV below the median of 2 series of measurements (whose values span 0.4 eV), and the barrier for holes is 0.14 eV below the median of 2 series of measurements (whose values span 0.8 eV). This design may miss by another amount.", "this_stack": {"electron_barrier_ev": 1.942, "hole_barrier_ev": 3.241, "r2scan_gap_at_one_k_point_ev": 1.181}, "mean_of_all_stacks": {"electron_barrier_ev": 2.164, "hole_barrier_ev": 3.016, "percent_with_a_gap": 90.0}, "partly_crystallised": false, "strongest_bragg_peak_of_the_cations": 0.482, "mean_atom_of_the_channel_faces": {"bonds_to_insulator_anions": 2.062, "bonds_to_insulator_cations": 0.0, "bonds_along_the_face": 0.0, "share_with_under_four_bonds": 0.0}, "largest_force_left_ev_angstrom": 0.109, "quench_ps": 13.8, "structure_from_learned_potential": {"lattice_angstrom": [[10.99, 0.0, 0.0], [0.0, 10.99, 0.0], [0.0, 0.0, 30.878]], "sites_fractional": [["Si", 0.0419, 0.0106, 0.4489], ["Si", 0.254, 0.214, 0.4545], ["Si", 0.0239, 0.5309, 0.4503], ["Si", 0.2342, 0.7344, 0.4397], ["Si", 0.524, 0.0196, 0.4418], ["Si", 0.727, 0.2325, 0.4526], ["Si", 0.5148, 0.5397, 0.4407], ["Si", 0.7487, 0.7158, 0.4447], ["Ge", 0.1338, 0.3695, 0.4118], ["Si", 0.3784, 0.1245, 0.4003], ["Ge", 0.127, 0.8766, 0.3979], ["Si", 0.3744, 0.632, 0.3954], ["Ge", 0.6212, 0.3739, 0.4051], ["Si", 0.8857, 0.1292, 0.4098], ["Ge", 0.636, 0.8689, 0.4027], ["Si", 0.8861, 0.6179, 0.3994], ["Si", 0.003, 0.2528, 0.3611], ["Ge", 0.2547, 0.0022, 0.3543], ["Si", 0.9985, 0.7509, 0.355], ["Ge", 0.2481, 0.4936, 0.3572], ["Si", 0.4998, 0.2524, 0.3566], ["Ge", 0.7602, 0.0056, 0.359], ["Si", 0.5034, 0.756, 0.355], ["Ge", 0.7504, 0.4962, 0.3567], ["Si", 0.1236, 0.1264, 0.3114], ["Si", 0.3764, 0.3736, 0.3114], ["Si", 0.1236, 0.6264, 0.3114], ["Si", 0.3764, 0.8736, 0.3114], ["Si", 0.6236, 0.1264, 0.3114], ["Si", 0.8764, 0.3736, 0.3114], ["Si", 0.6236, 0.6264, 0.3114], ["Si", 0.8764, 0.8736, 0.3114], ["Si", 0.9986, 0.0014, 0.2679], ["Si", 0.2514, 0.2486, 0.2679], ["Si", 0.9986, 0.5014, 0.2679], ["Si", 0.2514, 0.7486, 0.2679], ["Si", 0.4986, 0.0014, 0.2679], ["Si", 0.7514, 0.2486, 0.2679], ["Si", 0.4986, 0.5014, 0.2679], ["Si", 0.7514, 0.7486, 0.2679], ["Ge", 0.1236, 0.3736, 0.2234], ["Si", 0.3764, 0.1264, 0.2234], ["Ge", 0.1236, 0.8736, 0.2234], ["Si", 0.3764, 0.6264, 0.2234], ["Ge", 0.6236, 0.3736, 0.2234], ["Si", 0.8764, 0.1264, 0.2234], ["Ge", 0.6236, 0.8736, 0.2234], ["Si", 0.8764, 0.6264, 0.2234], ["Si", 0.9986, 0.2486, 0.178], ["Ge", 0.2514, 0.0014, 0.178], ["Si", 0.9986, 0.7486, 0.178], ["Ge", 0.2514, 0.5014, 0.178], ["Si", 0.4986, 0.2486, 0.178], ["Ge", 0.7514, 0.0014, 0.178], ["Si", 0.4986, 0.7486, 0.178], ["Ge", 0.7514, 0.5014, 0.178], ["Si", 0.1236, 0.1264, 0.1335], ["Si", 0.3764, 0.3736, 0.1335], ["Si", 0.1236, 0.6264, 0.1335], ["Si", 0.3764, 0.8736, 0.1335], ["Si", 0.6236, 0.1264, 0.1335], ["Si", 0.8764, 0.3736, 0.1335], ["Si", 0.6236, 0.6264, 0.1335], ["Si", 0.8764, 0.8736, 0.1335], ["Si", 0.0022, 0.9988, 0.0914], ["Si", 0.2534, 0.2457, 0.0871], ["Si", 0.0003, 0.5024, 0.0875], ["Si", 0.257, 0.7445, 0.0923], ["Si", 0.5016, 0.9973, 0.0892], ["Si", 0.747, 0.2545, 0.0899], ["Si", 0.4959, 0.5049, 0.0889], ["Si", 0.7502, 0.7475, 0.086], ["Ge", 0.1247, 0.371, 0.0419], ["Si", 0.3858, 0.1204, 0.0422], ["Ge", 0.1364, 0.8756, 0.0496], ["Si", 0.3931, 0.6477, 0.0462], ["Ge", 0.6197, 0.3812, 0.042], ["Si", 0.8783, 0.1263, 0.0509], ["Ge", 0.6107, 0.8646, 0.0408], ["Si", 0.8901, 0.6381, 0.0394], ["Si", 0.9709, 0.2558, 0.0018], ["Ge", 0.267, 0.98, 0.997], ["Si", 0.053, 0.7426, 0.9989], ["Ge", 0.2549, 0.5246, 0.0039], ["Si", 0.5297, 0.2217, 0.9983], ["Ge", 0.7473, 0.012, 0.0042], ["Si", 0.4939, 0.812, 0.9758], ["Ge", 0.777, 0.4924, 0.994], ["O", 0.9732, 0.132, 0.8578], ["O", 0.7989, 0.291, 0.8645], ["O", 0.1192, 0.6778, 0.8716], ["Y", 0.5746, 0.5693, 0.6103], ["Y", 0.8354, 0.8503, 0.6178], ["Al", 0.9372, 0.2952, 0.7212], ["Y", 0.9872, 0.3442, 0.844], ["O", 0.8945, 0.2274, 0.5743], ["O", 0.7842, 0.0517, 0.6363], ["O", 0.02, 0.8901, 0.5868], ["Y", 0.4683, 0.5491, 0.9128], ["Al", 0.7261, 0.5369, 0.8685], ["O", 0.135, 0.12, 0.5911], ["Al", 0.6806, 0.3916, 0.6985], ["O", 0.4421, 0.5145, 0.486], ["O", 0.6051, 0.4233, 0.8837], ["O", 0.0963, 0.9227, 0.8662], ["Y", 0.182, 0.9525, 0.6261], ["Al", 0.2019, 0.4034, 0.7035], ["O", 0.1827, 0.6519, 0.5588], ["O", 0.8116, 0.751, 0.7667], ["O", 0.036, 0.4117, 0.6967], ["O", 0.3269, 0.0892, 0.66], ["O", 0.6334, 0.6705, 0.8758], ["O", 0.1352, 0.6447, 0.6692], ["Y", 0.6739, 0.7635, 0.7094], ["O", 0.5777, 0.4075, 0.6545], ["O", 0.877, 0.7451, 0.9], ["O", 0.7825, 0.2577, 0.6983], ["O", 0.5531, 0.9095, 0.9431], ["O", 0.7858, 0.5166, 0.7024], ["O", 0.0447, 0.6625, 0.78], ["Y", 0.9478, 0.5772, 0.6552], ["O", 0.6703, 0.4509, 0.5645], ["Al", 0.458, 0.4889, 0.7439], ["Y", 0.6458, 0.8697, 0.521], ["O", 0.2143, 0.0312, 0.9457], ["O", 0.4737, 0.8749, 0.6875], ["Y", 0.7033, 0.1345, 0.5809], ["Y", 0.5117, 0.3712, 0.5305], ["O", 0.86, 0.3443, 0.9846], ["O", 0.9099, 0.3523, 0.7732], ["Y", 0.2363, 0.5532, 0.6165], ["Y", 0.3958, 0.9368, 0.7982], ["O", 0.1225, 0.6147, 0.983], ["Y", 0.6351, 0.3101, 0.8111], ["O", 0.5761, 0.8559, 0.796], ["O", 0.0121, 0.9323, 0.4922], ["O", 0.7795, 0.5108, 0.9355], ["Y", 0.4576, 0.1149, 0.8909], ["Y", 0.5287, 0.6647, 0.8124], ["Al", 0.7215, 0.1031, 0.6853], ["O", 0.6601, 0.7473, 0.6377], ["O", 0.7408, 0.1388, 0.8014], ["O", 0.1237, 0.6432, 0.4595], ["O", 0.518, 0.6734, 0.9624], ["Y", 0.2011, 0.2945, 0.9348], ["O", 0.0286, 0.1839, 0.961], ["O", 0.4835, 0.9694, 0.4894], ["O", 0.2524, 0.2854, 0.7363], ["Y", 0.0165, 0.8051, 0.7311], ["Y", 0.985, 0.0551, 0.5483], ["O", 0.564, 0.1341, 0.6737], ["O", 0.2391, 0.361, 0.6473], ["Y", 0.0082, 0.0028, 0.9266], ["O", 0.4886, 0.2578, 0.9493], ["O", 0.3231, 0.7555, 0.778], ["O", 0.5631, 0.9878, 0.5723], ["Y", 0.3648, 0.6642, 0.5306], ["O", 0.8887, 0.5374, 0.8518], ["Y", 0.4285, 0.2711, 0.6421], ["O", 0.3444, 0.8422, 0.974], ["Y", 0.8615, 0.4198, 0.5505], ["Y", 0.1939, 0.0977, 0.7263], ["Y", 0.9906, 0.586, 0.9165], ["O", 0.3913, 0.6737, 0.6353], ["O", 0.142, 0.1156, 0.4682], ["O", 0.9617, 0.5165, 0.4979], ["O", 0.4104, 0.4825, 0.7987], ["O", 0.6684, 0.1159, 0.8923], ["O", 0.0601, 0.8189, 0.9541], ["Y", 0.0096, 0.727, 0.5357], ["Y", 0.2237, 0.5972, 0.8157], ["O", 0.7205, 0.9696, 0.7165], ["Y", 0.7144, 0.852, 0.9043], ["O", 0.3107, 0.4657, 0.9535], ["O", 0.8177, 0.9494, 0.8545], ["O", 0.6847, 0.5203, 0.8099], ["O", 0.6301, 0.6274, 0.4552], ["Y", 0.9652, 0.7782, 0.8387], ["O", 0.3412, 0.2307, 0.4971], ["O", 0.6573, 0.147, 0.9875], ["O", 0.1879, 0.0987, 0.7985], ["O", 0.3892, 0.0578, 0.7445], ["O", 0.3037, 0.7862, 0.4811], ["O", 0.0227, 0.1749, 0.6958], ["O", 0.3181, 0.5138, 0.7144], ["O", 0.292, 0.2342, 0.881], ["O", 0.1594, 0.4127, 0.8182], ["Y", 0.7535, 0.9484, 0.7852], ["O", 0.5254, 0.6357, 0.7342], ["O", 0.0026, 0.4455, 0.6041], ["O", 0.8006, 0.7611, 0.4909], ["O", 0.7364, 0.2842, 0.5019], ["O", 0.4811, 0.1936, 0.8263], ["O", 0.5742, 0.3751, 0.7413], ["O", 0.1739, 0.8975, 0.6983], ["Al", 0.0642, 0.0322, 0.8248], ["O", 0.4102, 0.4861, 0.5759], ["Y", 0.3275, 0.7225, 0.7051], ["Y", 0.3914, 0.0638, 0.5442], ["Al", 0.7984, 0.1219, 0.855], ["Y", 0.3026, 0.2791, 0.8092], ["O", 0.5398, 0.7311, 0.5561], ["Y", 0.8577, 0.5506, 0.7744], ["Y", 0.0503, 0.267, 0.6288], ["O", 0.8246, 0.9687, 0.9558], ["O", 0.3704, 0.6624, 0.8676], ["O", 0.7959, 0.9767, 0.5512], ["O", 0.3734, 0.9463, 0.8674], ["O", 0.0591, 0.4005, 0.9081], ["O", 0.9872, 0.94, 0.785], ["O", 0.8888, 0.7668, 0.6787], ["Al", 0.4495, 0.0332, 0.694], ["Y", 0.2526, 0.8212, 0.8997], ["O", 0.4923, 0.2192, 0.5771], ["Y", 0.4886, 0.8461, 0.6161], ["Y", 0.7049, 0.2903, 0.9257], ["O", 0.3227, 0.9111, 0.5815], ["O", 0.6291, 0.1193, 0.4565], ["O", 0.8892, 0.6687, 0.5872]]}, "structure_after_r2scan": {"lattice_angstrom": [[10.99, 0.0, 0.0], [0.0, 10.99, 0.0], [0.0, 0.0, 30.878]], "sites_fractional": [["Si", 0.0303, 0.0174, 0.4468], ["Si", 0.2481, 0.2136, 0.4505], ["Si", 0.0196, 0.5328, 0.4514], ["Si", 0.2316, 0.7372, 0.4398], ["Si", 0.5297, 0.03, 0.442], ["Si", 0.7381, 0.2342, 0.4474], ["Si", 0.5094, 0.539, 0.4411], ["Si", 0.7405, 0.7185, 0.4454], ["Ge", 0.1296, 0.3718, 0.4117], ["Si", 0.3806, 0.1261, 0.3992], ["Ge", 0.1205, 0.8773, 0.399], ["Si", 0.3728, 0.635, 0.3955], ["Ge", 0.6208, 0.3765, 0.405], ["Si", 0.8839, 0.1291, 0.4044], ["Ge", 0.6342, 0.8735, 0.4032], ["Si", 0.8826, 0.6217, 0.4008], ["Si", 0.0037, 0.2543, 0.359], ["Ge", 0.2535, 0.0006, 0.3548], ["Si", 0.9972, 0.7501, 0.355], ["Ge", 0.2478, 0.4952, 0.3572], ["Si", 0.5011, 0.254, 0.3559], ["Ge", 0.7587, 0.0042, 0.357], ["Si", 0.5034, 0.7567, 0.355], ["Ge", 0.7507, 0.4984, 0.3567], ["Si", 0.1236, 0.1264, 0.3114], ["Si", 0.3764, 0.3736, 0.3114], ["Si", 0.1236, 0.6264, 0.3114], ["Si", 0.3764, 0.8736, 0.3114], ["Si", 0.6236, 0.1264, 0.3114], ["Si", 0.8764, 0.3736, 0.3114], ["Si", 0.6236, 0.6264, 0.3114], ["Si", 0.8764, 0.8736, 0.3114], ["Si", 0.9986, 0.0014, 0.2679], ["Si", 0.2514, 0.2486, 0.2679], ["Si", 0.9986, 0.5014, 0.2679], ["Si", 0.2514, 0.7486, 0.2679], ["Si", 0.4986, 0.0014, 0.2679], ["Si", 0.7514, 0.2486, 0.2679], ["Si", 0.4986, 0.5014, 0.2679], ["Si", 0.7514, 0.7486, 0.2679], ["Ge", 0.1236, 0.3736, 0.2234], ["Si", 0.3764, 0.1264, 0.2234], ["Ge", 0.1236, 0.8736, 0.2234], ["Si", 0.3764, 0.6264, 0.2234], ["Ge", 0.6236, 0.3736, 0.2234], ["Si", 0.8764, 0.1264, 0.2234], ["Ge", 0.6236, 0.8736, 0.2234], ["Si", 0.8764, 0.6264, 0.2234], ["Si", 0.9986, 0.2486, 0.178], ["Ge", 0.2514, 0.0014, 0.178], ["Si", 0.9986, 0.7486, 0.178], ["Ge", 0.2514, 0.5014, 0.178], ["Si", 0.4986, 0.2486, 0.178], ["Ge", 0.7514, 0.0014, 0.178], ["Si", 0.4986, 0.7486, 0.178], ["Ge", 0.7514, 0.5014, 0.178], ["Si", 0.1236, 0.1264, 0.1335], ["Si", 0.3764, 0.3736, 0.1335], ["Si", 0.1236, 0.6264, 0.1335], ["Si", 0.3764, 0.8736, 0.1335], ["Si", 0.6236, 0.1264, 0.1335], ["Si", 0.8764, 0.3736, 0.1335], ["Si", 0.6236, 0.6264, 0.1335], ["Si", 0.8764, 0.8736, 0.1335], ["Si", 0.0003, 0.9991, 0.092], ["Si", 0.2501, 0.2469, 0.0873], ["Si", 0.9998, 0.5023, 0.0884], ["Si", 0.2583, 0.7433, 0.0917], ["Si", 0.4977, 0.9994, 0.0894], ["Si", 0.7458, 0.2538, 0.0902], ["Si", 0.4926, 0.5054, 0.0899], ["Si", 0.7457, 0.7494, 0.086], ["Ge", 0.1215, 0.3719, 0.042], ["Si", 0.3748, 0.1172, 0.0421], ["Ge", 0.1271, 0.8698, 0.0507], ["Si", 0.3955, 0.6471, 0.0448], ["Ge", 0.6114, 0.3765, 0.0439], ["Si", 0.8767, 0.1247, 0.051], ["Ge", 0.6058, 0.8698, 0.0406], ["Si", 0.8822, 0.6322, 0.0414], ["Si", 0.9696, 0.2545, 0.0031], ["Ge", 0.2532, 0.9709, 0.9979], ["Si", 0.0384, 0.7381, 0.0007], ["Ge", 0.2489, 0.529, 0.0053], ["Si", 0.5185, 0.2203, 0.9994], ["Ge", 0.7389, 0.0198, 0.0046], ["Si", 0.4858, 0.8374, 0.9758], ["Ge", 0.7701, 0.4805, 0.9997], ["O", 0.9416, 0.13, 0.857], ["O", 0.7677, 0.2914, 0.8628], ["O", 0.0859, 0.676, 0.8722], ["Y", 0.5448, 0.5545, 0.6076], ["Y", 0.8003, 0.838, 0.619], ["Al", 0.9008, 0.2856, 0.7227], ["Y", 0.9543, 0.3456, 0.8449], ["O", 0.8472, 0.2195, 0.5796], ["O", 0.7571, 0.0363, 0.6398], ["O", 0.9829, 0.8791, 0.587], ["Y", 0.4609, 0.5698, 0.9156], ["Al", 0.6926, 0.5383, 0.8607], ["O", 0.0875, 0.1118, 0.5939], ["Al", 0.6429, 0.3817, 0.6977], ["O", 0.4292, 0.5091, 0.4847], ["O", 0.5817, 0.4332, 0.8844], ["O", 0.0648, 0.9201, 0.8674], ["Y", 0.1446, 0.9457, 0.6259], ["Al", 0.1647, 0.3932, 0.7039], ["O", 0.1518, 0.6437, 0.5592], ["O", 0.7753, 0.746, 0.7664], ["O", 0.9978, 0.4015, 0.6966], ["O", 0.2917, 0.0819, 0.6605], ["O", 0.608, 0.6737, 0.8695], ["O", 0.1001, 0.6335, 0.6683], ["Y", 0.6348, 0.7547, 0.7094], ["O", 0.5446, 0.3929, 0.6522], ["O", 0.8419, 0.7433, 0.9008], ["O", 0.746, 0.248, 0.6993], ["O", 0.5213, 0.9515, 0.9451], ["O", 0.7477, 0.5065, 0.7015], ["O", 0.0098, 0.657, 0.7796], ["Y", 0.914, 0.5672, 0.6546], ["O", 0.6377, 0.4298, 0.5604], ["Al", 0.4201, 0.4805, 0.7438], ["Y", 0.617, 0.8523, 0.5219], ["O", 0.1931, 0.0023, 0.9458], ["O", 0.4348, 0.8641, 0.6861], ["Y", 0.6609, 0.1184, 0.5879], ["Y", 0.4688, 0.3572, 0.5297], ["O", 0.8567, 0.3396, 0.9859], ["O", 0.8762, 0.3477, 0.774], ["Y", 0.1999, 0.5395, 0.6162], ["Y", 0.3549, 0.9356, 0.7987], ["O", 0.1178, 0.6188, 0.9833], ["Y", 0.6038, 0.3006, 0.81], ["O", 0.5341, 0.8514, 0.7929], ["O", 0.9871, 0.9532, 0.4912], ["O", 0.7554, 0.5074, 0.9429], ["Y", 0.4323, 0.109, 0.8938], ["Y", 0.4868, 0.6628, 0.8106], ["Al", 0.6886, 0.0921, 0.6872], ["O", 0.6237, 0.7345, 0.6373], ["O", 0.7103, 0.1329, 0.8006], ["O", 0.1287, 0.6373, 0.4602], ["O", 0.5411, 0.7184, 0.9524], ["Y", 0.1812, 0.3182, 0.9334], ["O", 0.0308, 0.1867, 0.9616], ["O", 0.4811, 0.9749, 0.4882], ["O", 0.2124, 0.2779, 0.7383], ["Y", 0.9781, 0.8018, 0.7321], ["Y", 0.9388, 0.049, 0.5502], ["O", 0.5333, 0.1198, 0.6698], ["O", 0.2029, 0.3486, 0.6484], ["Y", 0.9905, 0.0035, 0.9286], ["O", 0.4739, 0.2574, 0.9508], ["O", 0.2875, 0.7494, 0.779], ["O", 0.5277, 0.9692, 0.5731], ["Y", 0.3303, 0.6477, 0.5288], ["O", 0.8543, 0.5403, 0.8503], ["Y", 0.3906, 0.259, 0.6411], ["O", 0.3348, 0.8339, 0.9766], ["Y", 0.8346, 0.4068, 0.5474], ["Y", 0.1619, 0.09, 0.7266], ["Y", 0.9539, 0.5904, 0.9198], ["O", 0.357, 0.6571, 0.6357], ["O", 0.141, 0.1124, 0.4625], ["O", 0.953, 0.522, 0.4987], ["O", 0.3739, 0.4775, 0.7985], ["O", 0.6394, 0.1222, 0.8914], ["O", 0.0252, 0.8104, 0.9553], ["Y", 0.9757, 0.7151, 0.5379], ["Y", 0.1889, 0.5923, 0.8174], ["O", 0.6805, 0.9594, 0.7177], ["Y", 0.6818, 0.85, 0.9072], ["O", 0.3034, 0.4784, 0.9532], ["O", 0.7794, 0.9453, 0.8547], ["O", 0.65, 0.5125, 0.8051], ["O", 0.6204, 0.6311, 0.4571], ["Y", 0.9303, 0.7735, 0.8399], ["O", 0.3266, 0.2283, 0.4956], ["O", 0.65, 0.154, 0.9882], ["O", 0.1622, 0.0847, 0.7994], ["O", 0.3593, 0.0521, 0.7433], ["O", 0.2997, 0.7887, 0.4821], ["O", 0.986, 0.1645, 0.6987], ["O", 0.2796, 0.5046, 0.7148], ["O", 0.2635, 0.2301, 0.883], ["O", 0.128, 0.4073, 0.8197], ["Y", 0.7122, 0.9392, 0.7868], ["O", 0.4854, 0.628, 0.7336], ["O", 0.9753, 0.4366, 0.603], ["O", 0.7881, 0.7602, 0.4931], ["O", 0.791, 0.2839, 0.4924], ["O", 0.4495, 0.1891, 0.8271], ["O", 0.5341, 0.3652, 0.7398], ["O", 0.1371, 0.8898, 0.6982], ["Al", 0.0327, 0.0268, 0.8255], ["O", 0.3738, 0.4719, 0.5747], ["Y", 0.29, 0.7121, 0.7053], ["Y", 0.3644, 0.0467, 0.541], ["Al", 0.7681, 0.1189, 0.8546], ["Y", 0.2714, 0.2729, 0.8108], ["O", 0.5034, 0.7142, 0.556], ["Y", 0.8255, 0.5457, 0.7719], ["Y", 0.0057, 0.2578, 0.6308], ["O", 0.8042, 0.9744, 0.9543], ["O", 0.3433, 0.6597, 0.8691], ["O", 0.7568, 0.9642, 0.555], ["O", 0.3465, 0.9404, 0.8683], ["O", 0.0292, 0.4095, 0.9078], ["O", 0.9544, 0.9342, 0.7865], ["O", 0.8531, 0.754, 0.6795], ["Al", 0.4163, 0.0228, 0.6926], ["Y", 0.2231, 0.8183, 0.9009], ["O", 0.4569, 0.2026, 0.5766], ["Y", 0.4488, 0.8287, 0.6155], ["Y", 0.6797, 0.2974, 0.9253], ["O", 0.2863, 0.906, 0.5814], ["O", 0.6297, 0.1327, 0.4595], ["O", 0.8525, 0.656, 0.5879]]}, "definitions": "The barrier for holes is the channel's valence edge less the insulator's, and that for electrons is the insulator's conduction edge less the channel's. By our own rule, the glass's valence edge passes over one filled level for every 20 anions, which in oxides usually puts it 0.2 to 0.7 eV under the highest, and with nitrogen can put it further. Its conduction edge passes over up to as many empty levels that are spread over fewer than ten atoms.", "run_times": ["r²SCAN and HSE06 on the channel's crystal in our DFT code (8 atoms): 120 s on 16 vCPUs (Intel Xeon).", "melt, quench and vibrations of the glass with PET-MAD, 6 runs (100 atoms): 1,628 to 1,835 s each on 4 vCPUs (AMD EPYC, Intel Xeon).", "r²SCAN relaxation of the glass in our DFT code, 6 runs (100 atoms): 88 to 340 s each on 16 vCPUs (AMD EPYC, Intel Xeon).", "levels of the glass in our DFT code, once with HSE06 and twice with dielectric-dependent PBE0, 6 runs (100 atoms): 212 to 380 s each on 16 vCPUs (AMD EPYC, Intel Xeon).", "melt and quench of the insulator on the channel with PET-MAD, 10 runs (219 atoms): 680 to 1,261 s each on 16 vCPUs (AMD EPYC, Intel Xeon).", "r²SCAN relaxation of the stack in our DFT code, 10 runs (219 atoms): 130 to 404 s each on 16 vCPUs (AMD EPYC, Intel Xeon)."]}